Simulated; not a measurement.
{"material": "amorphous SiO₂/largely crystalline HfO₂ with an oxide layer of 50% Ge and 50% La, at 3.6×10¹⁴ cations/cm²", "family": "thinner and thicker dipole layers between amorphous silica and largely crystalline hafnia", "design": {"dopant": "La", "codopant": "Ge", "share": 50, "cations": 4}, "added_cations_1e14_per_cm2": {"Ge": 1.81, "La": 1.81}, "method": "Learned potentials made this structure. NEP89 quenched the two films, and PET-MAD relaxed them, and then, with every mass set to 25 u, melted the middle of the stack at 5000 K, held it at 3200 K for 4.5 ps, cooled it to 1400 K in 9 ps and then to 100 K, and relaxed it. r²SCAN at 500 eV (PAW, Γ point, dipole correction) then relaxed it for up to 12 steps, towards 0.12 eV/Å. Atoms tagged 0 stayed where the potentials put them, and those tagged 2 moved as one body. The undoped stacks' and crystalline oxides' values were calculated beforehand in the DFT code, with the same PAW files. A threshold shift is the vacuum step of a blank, which is the same stack with a layer of HfO₂, less this stack's. The blank's layer has as many cations as this one. What HSE06 adds to the blank is taken from a blank with eight. No cell was tested for whether bonds still join the silica to the hafnia.", "check_against_measurements": "At this dose the method failed its check. With La, Al and Y, mean shifts from the blank were 0.165 V off, where predicting no shift gives 0.166, though the three came out in the measured order. From the stack with no layer, which wasn't the check's zero, they were 0.05 V off. The measured values were interpolated or scaled from other doses, and the other elements and quantities are unchecked at this one. No measured shift was compared for Ge. Measured with La alone, in other stacks: −55 mV for each 10¹⁴/cm² (Suarez-Segovia et al., IEEE Electron Device Letters), and −0.35 V from a cap of unknown dose (Sato et al., VLSI Symposium 2008).", "limits": "There is no silicon channel, gate metal or fixed charge, and the layer was put at the interface by hand. The potentials have no explicit long-range electrostatics. PET-MAD's energies favour large dipoles more than r²SCAN's do, so it probably exaggerates differences between layers. The slab's free faces can set its gap. The melt's height is fixed by an assumed volume for each oxide, which the added thickness mostly repeats.", "note": "This is one small glass. Its step scatters from glass to glass by 0.6 to 1.2 V, depending on the layer, so only the mean of many is a prediction. A state's shares are as the DFT code divides it among the atoms, and another division would give other shares.", "zero_of_the_shifts": "The blank only adds HfO₂ to HfO₂, which should shift nothing, yet its vacuum step lies 0.21 ± 0.05 V from that of the stack with no layer, for an unknown cause. So the zero of these shifts is unsure by about that much, and those from the blank were mostly more negative than the measured ones.", "threshold_shift_of_all_cells_V": {"mean": -0.225, "standard_error": 0.069, "cells": 127, "mean_from_the_stack_with_no_layer": -0.007}, "r2SCAN": {"vacuum_step_hafnia_less_silica_eV": -1.57, "slab_gap_eV": 3.875, "highest_filled_state_shares": {"O": 0.94, "Si": 0.03, "Hf": 0.01, "Ge": 0.0, "La": 0.02}, "lowest_empty_state_shares": {"O": 0.49, "Si": 0.0, "Hf": 0.32, "Ge": 0.16, "La": 0.02}, "threshold_shift_V": 0.342, "largest_force_left_eV_per_angstrom": 0.079, "dopants": {"Ge": {"effective_coordination_number": 4.33, "oxygen_bond_angstrom": 1.794, "share_of_its_oxygens_on_Si": 0.11, "share_of_its_oxygens_on_Hf": 0.89}, "La": {"effective_coordination_number": 4.41, "oxygen_bond_angstrom": 2.383, "share_of_its_oxygens_on_Si": 0.5, "share_of_its_oxygens_on_Hf": 0.7}}, "Si_O_Si_bridges": 41, "oxygens_on_one_Si": 14, "O_O_bonds": 0}, "structure_from_the_learned_potentials": {"cell_angstrom": [10.5, 10.5, 28.0], "elements": "O Si Si O O O Si O O O O Si O Si Si O Si Si O O O Si Si O O O O O O O O O Si O O O Si Si O O O Si O O O O Si O Si O Si O O O O Si O O Si Si O O Si Si O O Si O Si O O O Hf O O Hf O O Hf O O O Hf Hf Hf O O Hf O O Hf O O Hf O O O Hf O O O O O O Hf Hf O O O O O O O O O O O Hf Hf O O O O O O Hf Hf O O Hf O O Hf Hf Hf O O O O Hf O Hf Hf Hf Ge O La La Ge O O O O O O", "tags": "11011110011110101111101110110111100101000000001100000110011111001001000012212211222112212211122211111112211121121222122111212212221122222111122111111111111", "positions_angstrom": [[1.633, 2.572, 9.652], [1.478, 7.907, 9.417], [0.545, 3.571, 8.889], [1.043, 2.412, 12.197], [10.399, 4.447, 10.085], [9.297, 2.152, 13.262], [4.875, 3.431, 12.459], [4.433, 6.752, 5.302], [5.133, 9.379, 5.798], [8.263, 9.27, 10.122], [4.856, 5.508, 9.53], [9.84, 5.911, 10.556], [0.378, 0.034, 13.111], [8.955, 9.348, 6.938], [5.663, 7.819, 15.471], [5.259, 4.156, 5.358], [0.232, 9.569, 14.376], [7.098, 9.009, 11.252], [5.85, 6.872, 16.841], [6.152, 2.509, 11.987], [6.904, 3.894, 9.977], [8.358, 6.497, 8.192], [2.97, 9.642, 11.068], [4.564, 3.16, 14.049], [3.478, 3.172, 11.632], [4.256, 7.725, 7.739], [8.475, 6.277, 9.779], [9.604, 6.058, 12.117], [6.817, 6.023, 8.116], [3.652, 8.619, 12.128], [2.735, 0.692, 11.472], [6.352, 7.563, 11.388], [5.097, 0.199, 9.52], [9.848, 2.943, 7.914], [9.446, 10.3, 8.152], [7.228, 9.101, 18.204], [4.066, 5.213, 5.736], [2.269, 2.22, 11.143], [5.896, 3.523, 7.768], [5.955, 1.586, 5.843], [10.474, 4.151, 5.625], [6.244, 3.152, 6.222], [1.408, 8.662, 7.975], [2.59, 8.597, 5.735], [10.284, 9.016, 6.013], [8.441, 7.936, 7.512], [6.546, 2.362, 10.403], [9.924, 0.802, 10.807], [6.064, 0.06, 6.456], [7.864, 3.404, 6.036], [1.165, 8.214, 6.442], [2.559, 4.74, 5.288], [1.379, 4.453, 7.791], [7.72, 1.397, 9.784], [3.748, 9.836, 9.644], [1.242, 4.994, 6.24], [0.971, 6.608, 6.271], [2.676, 6.792, 9.489], [10.313, 1.34, 12.312], [8.873, 0.213, 9.682], [5.98, 10.077, 10.741], [5.121, 1.794, 9.826], [9.262, 3.897, 6.7], [3.867, 6.323, 8.529], [1.563, 8.982, 10.607], [5.434, 0.229, 7.956], [4.122, 8.143, 6.141], [0.223, 7.013, 9.756], [6.134, 4.733, 8.829], [9.126, 5.378, 7.342], [7.634, 10.082, 6.299], [3.843, 5.244, 7.335], [3.43, 10.088, 16.174], [5.499, 7.664, 20.895], [5.497, 10.387, 20.702], [8.765, 3.03, 14.958], [8.998, 7.663, 20.894], [7.25, 5.177, 22.656], [8.987, 8.063, 18.597], [9.035, 6.811, 17.013], [9.001, 10.386, 20.702], [0.248, 2.736, 22.706], [8.998, 3.884, 22.283], [8.894, 2.539, 18.566], [4.775, 6.848, 12.435], [3.747, 5.178, 22.657], [8.996, 2.412, 20.894], [0.335, 5.256, 16.97], [3.747, 7.986, 22.708], [7.248, 2.736, 22.712], [7.984, 10.293, 16.601], [0.179, 1.601, 19.041], [0.308, 7.945, 14.007], [9.0, 9.133, 22.285], [0.249, 7.985, 22.708], [0.249, 10.428, 22.659], [8.912, 1.845, 16.67], [2.188, 7.478, 14.694], [5.23, 4.974, 12.233], [6.772, 8.977, 15.539], [6.205, 1.005, 16.821], [2.002, 9.293, 17.991], [1.76, 9.542, 15.081], [0.247, 5.178, 22.657], [1.999, 3.883, 22.283], [5.56, 8.057, 18.609], [3.626, 7.08, 18.941], [3.093, 6.236, 13.595], [7.248, 10.426, 22.659], [3.742, 1.44, 19.042], [7.825, 4.765, 15.456], [9.0, 5.137, 20.699], [6.901, 3.721, 18.204], [1.999, 10.386, 20.702], [5.499, 5.138, 20.7], [5.499, 2.412, 20.896], [7.258, 6.711, 19.048], [5.499, 3.884, 22.283], [7.248, 6.548, 21.183], [1.75, 6.886, 16.612], [7.046, 2.114, 14.661], [1.869, 4.172, 17.302], [1.999, 2.412, 20.894], [0.094, 4.194, 15.318], [3.748, 2.736, 22.709], [3.748, 1.297, 21.185], [7.491, 5.424, 17.294], [7.249, 7.985, 22.71], [1.997, 5.137, 20.7], [1.998, 9.133, 22.284], [9.326, 4.4, 17.972], [0.458, 6.978, 18.915], [0.247, 6.548, 21.182], [5.499, 9.134, 22.285], [0.247, 1.297, 21.184], [1.998, 7.664, 20.892], [3.748, 10.427, 22.66], [9.565, 9.68, 17.757], [4.654, 2.973, 16.63], [1.91, 0.709, 18.627], [7.853, 9.172, 12.662], [7.247, 1.298, 21.185], [3.748, 6.548, 21.182], [5.575, 2.174, 18.315], [5.46, 2.045, 15.291], [4.59, 9.424, 17.654], [2.454, 3.133, 15.44], [8.42, 7.26, 13.601], [2.047, 7.574, 18.333], [9.371, 9.851, 15.153], [7.336, 1.38, 19.093], [4.295, 0.763, 14.919], [2.21, 1.16, 16.739], [5.921, 6.989, 14.11], [4.053, 8.253, 15.337]]}, "structure_after_r2SCAN": {"cell_angstrom": [10.5, 10.5, 28.0], "elements": "O Si Si O O O Si O O O O Si O Si Si O Si Si O O O Si Si O O O O O O O O O Si O O O Si Si O O O Si O O O O Si O Si O Si O O O O Si O O Si Si O O Si Si O O Si O Si O O O Hf O O Hf O O Hf O O O Hf Hf Hf O O Hf O O Hf O O Hf O O O Hf O O O O O O Hf Hf O O O O O O O O O O O Hf Hf O O O O O O Hf Hf O O Hf O O Hf Hf Hf O O O O Hf O Hf Hf Hf Ge O La La Ge O O O O O O", "tags": "11011110011110101111101110110111100101000000001100000110011111001001000012212211222112212211122211111112211121121222122111212212221122222111122111111111111", "positions_angstrom": [[1.664, 2.574, 9.577], [1.485, 7.94, 9.433], [0.545, 3.571, 8.889], [1.096, 2.588, 12.102], [10.399, 4.44, 10.084], [9.27, 2.434, 13.023], [4.906, 3.518, 12.296], [4.433, 6.752, 5.302], [5.133, 9.379, 5.798], [8.26, 9.38, 10.114], [4.844, 5.495, 9.531], [9.848, 5.9, 10.582], [0.281, 0.242, 12.858], [8.955, 9.348, 6.938], [5.67, 8.113, 15.158], [5.259, 4.156, 5.358], [0.233, 9.785, 14.127], [7.044, 9.063, 11.167], [5.852, 7.183, 16.541], [6.108, 2.488, 11.894], [6.915, 3.91, 9.968], [8.358, 6.497, 8.192], [2.897, 9.736, 11.101], [4.49, 3.339, 13.853], [3.517, 3.336, 11.444], [4.256, 7.725, 7.739], [8.51, 6.317, 9.78], [9.586, 5.994, 12.145], [6.817, 6.023, 8.116], [3.361, 8.687, 12.302], [2.766, 0.806, 11.459], [6.106, 7.738, 11.032], [5.092, 0.238, 9.523], [9.848, 2.943, 7.914], [9.446, 10.3, 8.152], [7.25, 9.425, 17.911], [4.066, 5.213, 5.736], [2.318, 2.327, 11.062], [5.896, 3.523, 7.768], [5.955, 1.586, 5.843], [10.474, 4.151, 5.625], [6.244, 3.152, 6.222], [1.408, 8.662, 7.975], [2.59, 8.597, 5.735], [10.284, 9.016, 6.013], [8.441, 7.936, 7.512], [6.51, 2.367, 10.312], [9.904, 1.052, 10.624], [6.064, 0.06, 6.456], [7.864, 3.404, 6.036], [1.165, 8.214, 6.442], [2.559, 4.74, 5.288], [1.379, 4.453, 7.791], [7.664, 1.447, 9.616], [3.807, 9.79, 9.752], [1.242, 4.994, 6.24], [0.971, 6.608, 6.271], [2.732, 6.864, 9.539], [10.292, 1.591, 12.122], [8.849, 0.304, 9.609], [6.023, 10.28, 10.782], [5.057, 1.849, 9.738], [9.262, 3.897, 6.7], [3.867, 6.323, 8.529], [1.52, 9.103, 10.55], [5.434, 0.229, 7.956], [4.122, 8.143, 6.141], [0.288, 7.008, 9.862], [6.134, 4.733, 8.829], [9.126, 5.378, 7.342], [7.634, 10.082, 6.299], [3.843, 5.244, 7.335], [3.418, 10.382, 15.851], [5.511, 8.012, 20.558], [5.51, 10.735, 20.364], [8.774, 3.411, 14.671], [9.011, 8.012, 20.556], [7.263, 5.526, 22.319], [9.018, 8.406, 18.284], [9.026, 7.2, 16.647], [9.013, 10.735, 20.365], [0.26, 3.085, 22.369], [9.011, 4.233, 21.946], [8.918, 2.905, 18.228], [4.803, 6.828, 12.218], [3.76, 5.526, 22.319], [9.009, 2.761, 20.556], [0.339, 5.694, 16.656], [3.76, 8.334, 22.371], [7.26, 3.084, 22.374], [7.99, 10.594, 16.321], [0.197, 1.981, 18.708], [0.369, 8.184, 13.693], [9.012, 9.482, 21.948], [0.262, 8.334, 22.37], [0.262, 10.777, 22.321], [8.953, 2.194, 16.342], [2.346, 7.825, 14.111], [5.422, 5.024, 12.115], [6.775, 9.263, 15.274], [6.27, 1.337, 16.536], [2.022, 9.656, 17.666], [1.754, 9.861, 14.774], [0.26, 5.527, 22.319], [2.012, 4.232, 21.946], [5.559, 8.386, 18.274], [3.622, 7.422, 18.594], [3.142, 6.228, 13.428], [7.261, 10.775, 22.321], [3.75, 1.778, 18.73], [7.858, 5.2, 15.144], [9.013, 5.486, 20.362], [6.92, 4.053, 17.891], [2.012, 10.735, 20.364], [5.512, 5.486, 20.363], [5.512, 2.761, 20.558], [7.29, 7.044, 18.727], [5.512, 4.233, 21.946], [7.26, 6.897, 20.845], [1.779, 7.286, 16.191], [7.021, 2.621, 14.437], [1.845, 4.607, 17.05], [2.012, 2.76, 20.556], [0.094, 4.602, 15.024], [3.761, 3.085, 22.372], [3.761, 1.646, 20.847], [7.497, 5.764, 17.018], [7.262, 8.334, 22.373], [2.01, 5.486, 20.363], [2.011, 9.482, 21.947], [9.33, 4.783, 17.646], [0.494, 7.323, 18.541], [0.26, 6.896, 20.845], [5.512, 9.482, 21.948], [0.26, 1.646, 20.846], [2.011, 8.012, 20.554], [3.761, 10.776, 22.322], [9.584, 10.043, 17.501], [4.65, 3.24, 16.387], [1.916, 1.073, 18.274], [7.754, 9.026, 12.587], [7.26, 1.646, 20.847], [3.76, 6.897, 20.845], [5.592, 2.503, 18.037], [5.461, 2.29, 15.068], [4.602, 9.751, 17.339], [2.451, 3.598, 15.169], [8.56, 7.304, 13.696], [2.077, 7.916, 17.884], [9.378, 10.015, 14.922], [7.377, 1.724, 18.766], [4.463, 0.909, 14.622], [2.266, 1.526, 16.4], [5.917, 7.202, 13.843], [4.077, 8.536, 15.042]]}, "run_times": ["melt and quench of 2 cells with the learned potential PET-MAD, 64 runs (155 atoms): 2,180 to 5,433 s each on 4 vCPUs (AMD EPYC, Intel Xeon).", "r²SCAN relaxation, 128 runs (155 atoms): 104 to 811 s each on 16 vCPUs (AMD EPYC, Intel Xeon).", "HSE06 single point, 4 runs (155 atoms): 494 to 588 s each on 16 vCPUs (AMD EPYC)."]}